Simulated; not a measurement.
{"formula": "Rb2AuSb", "space_group": "Cmcm", "property": "electric field gradients and quadrupole couplings", "method": {"name": "r²SCAN+rVV10", "program": "dft", "known_error": "These runs use's own PAW data, which differ from the ground state's."}, "notes": ["The gradients are for atoms at rest. Vzz is the tensor's principal value of largest size. A coupling is the size of eQVzz/h, for the isotope's tabulated quadrupole moment Q (Stone, IAEA, INDC(NDS)-0833, 2021).", "Spin–orbit coupling is left out, which can move the gradients at and beside Au and Sb. In our tests it moved some heavy elements' by next to nothing, and Bi's in Bi₂Se₃ by over half.", "The remaining notes are on the crystal's structure and ground state.", "The gap in r²SCAN+rVV10 is typically 20 to 30% too narrow, by our tests."], "values": {"sites": {"Rb": {"Vzz_1e21_V_per_m2": -1.58, "asymmetry": 0.53, "isotope": "87Rb", "quadrupole_coupling_size_MHz": 5.1, "highest_NQR_line_MHz": 2.67}, "Au": {"Vzz_1e21_V_per_m2": -49.7, "asymmetry": 0.07, "Vzz_axis": "towards a neighbouring Sb", "isotope": "197Au", "quadrupole_coupling_size_MHz": 658, "highest_NQR_line_MHz": 329}, "Sb": {"Vzz_1e21_V_per_m2": -14.2, "asymmetry": 0.06, "isotope": "121Sb", "quadrupole_coupling_size_MHz": 186, "highest_NQR_line_MHz": 55.8}}}, "structure": {"cell": {"a": 10.894, "b": 7.925, "c": 6.774}, "sites": [["Rb", "8g", 0.1677, 0.3284, 0.25], ["Au", "4a", 0, 0, 0], ["Sb", "4c", 0, 0.742, 0.25]], "relaxed_in": "r²SCAN+rVV10", "starting_structure": "a calculated one, made by putting other elements into a structure from the Materials Project or the Crystallography Open Database and relaxing it with the learned potential PET-OMat"}, "ground_state": {"method": "r²SCAN+rVV10", "program": "dft", "energy_above_hull_meV_per_atom": 0, "magnetic_order": "none"}, "notes_on_the_results": {"notes": ["Among the atoms of Au, Vzz lies along 2 different directions.", "By Löwdin's projections in the DFT code, Au's d orbitals hold 9.80 electrons, and dxy + dx²−y² − (dxz + dyz)/2 − dz² is +0.15, with z along the axis of Vzz. These counts move charge from anions to cations, so they compare only between sites with like neighbours, and to about 0.03 electron. A positive imbalance makes Vzz more positive, but uneven p orbitals, which aren't counted, often outweigh it.", "The gradient at Au is less sure than the known error says. Those of linear gold(I) were 11 to 38% too small, and those of square-planar gold(III) up to 1.9 mm/s off, most of all where the measured one is near zero."]}, "run_times": {"this_property": ["r²SCAN+rVV10 single point with electric field gradients (8 atoms, 144 k-points): 17 s on 4 vCPUs (Intel Xeon).", "r²SCAN+rVV10 single point (8 atoms, 144 k-points): 15 s on 4 vCPUs (AMD EPYC).", "Together these used 2.1 vCPU-minutes."]}}